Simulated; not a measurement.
{"formula": "KNiGa2(PO4)3·2H2O", "space_group": "C2/c", "property": "magnetic ordering temperature, exchange couplings and magnons", "method": {"name": "r²SCAN+U (U = 2.4 eV on Ni) fit to collinear orders' energies, with a classical Monte Carlo", "program": "The DFT code and UppASD 6.0.2", "known_error": "On oxides and fluorides with a U it was mostly too low, and came within a quarter of the measured ordering temperature for 7 of 9 in our first test but only 1 of 11 in a second, where it gave 0.1 to 2 times the measured one, and it was far too high for a ferromagnetic iodide."}, "notes": ["These values belong to the calculated collinear order, which may well not be the real one, and another order would have others.", "The couplings are from the energies of collinear orders, with the relaxed crystal held. 15 runs were made, in cells of up to 100 atoms. The k-meshes have 9 to 18 points.", "The remaining notes are on the crystal's structure and ground state.", "In our tests on oxides of divalent Mn or Ni, the gap in r²SCAN with a U was mostly too narrow, by up to 1.8 eV.", "r²SCAN+U can choose the wrong magnetic order, or give one to a crystal that really has none."], "caution": "The crystal's structure or ground state is in some doubt; see the notes after the results.", "structure": {"cell": {"a": 13.237, "b": 10.138, "c": 8.839, "beta": 107.56}, "sites": [["K", "4e", 0, 0.1356, 0.25], ["Ni", "4e", 0, 0.7748, 0.25], ["Ga", "8f", 0.172, 0.4248, 0.5687], ["H", "8f", 0.1403, 0.2763, 0.0462], ["H", "8f", 0.1436, 0.128, 0.9975], ["P", "4e", 0, 0.5014, 0.25], ["P", "8f", 0.2095, 0.1265, 0.6806], ["O", "8f", 0.0576, 0.4086, 0.3852], ["O", "8f", 0.0737, 0.4007, 0.7004], ["O", "8f", 0.099, 0.1005, 0.6905], ["O", "8f", 0.0966, 0.2037, 0.9878], ["O", "8f", 0.2049, 0.4098, 0.1606], ["O", "8f", 0.2243, 0.0426, 0.5433], ["O", "8f", 0.2372, 0.2716, 0.6591]], "relaxed_in": "r²SCAN+U (U = 2.4 eV on Ni)", "starting_structure": "a measured one from the Crystallography Open Database"}, "values": {"curie_temperature_K": null}, "ground_state": {"method": "r²SCAN+U", "program": "dft", "energy_above_hull_meV_per_atom": 0, "magnetic_order": "ferromagnetic", "kind_of_order_is_decided_in_this_method": false}, "notes_on_the_results": {"notes": ["They are fitted to E = −Σ J e·e over pairs of unit vectors, so a positive J favours parallel spins. There are 6 couplings, out to 9.0 Å, which take in those of longer bonds. Of the couplings, 1 is too small to tell from none, and taken as none. The fit misses the energies by 0.00 meV per spin, where those energies span 0.02 meV per spin. The spins are Ni 2.0 μB, by the orders' net moments.", "No coupling reaches 0.01 meV, so its spins are as good as free, and there are no values.", "The remaining notes are on the crystal's structure and ground state.", "The magnetic order is undecided, since the lowest states are too close to rank with confidence.", "The gap depends on the order: in r²SCAN+U and on the same k-points, another state, with opposed spins and no net moment, has a gap that is 0.06 eV wider."]}, "run_times": {"this_property": ["r²SCAN+U single point, 15 runs (spin-polarised): from 15 s (50 atoms, 18 k-points) to 42 s (100 atoms, 12 k-points) on 16 vCPUs (AMD EPYC), summing to 6.9 min."]}}